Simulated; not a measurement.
{"formula": "TiPtGa", "space_group": "P6_3/mmc", "property": "a calculation that gave no result", "of": {"calculation": "magnetocrystalline anisotropy", "settings": {"functional": "r2SCAN", "self-consistent": false}}, "method": {"name": "magnetocrystalline anisotropy, for the crystal as relaxed in r²SCAN", "program": "dft"}, "notes": ["The remaining notes are on the crystal's structure and ground state.", "A real form can lie above another if it is made at high pressure or temperature. DFT can also misrank two forms, as r²SCAN puts rutile above anatase, and hcp Co above bcc."], "caution": "The crystal's structure or ground state is in some doubt; see the notes after the results.", "structure": {"cell": {"a": 4.367, "c": 5.549}, "sites": [["Ti", "2a", 0, 0, 0], ["Pt", "2c", "1/3", "2/3", 0.25], ["Ga", "2d", "1/3", "2/3", 0.75]], "relaxed_in": "r²SCAN", "starting_structure": "a calculated one from the Materials Project"}, "ground_state": {"method": "r²SCAN", "program": "dft", "energy_above_hull_meV_per_atom": 17, "magnetic_order": "antiferromagnetic"}, "notes_on_the_results": {"notes": ["The anisotropy is not settled, since the spins' response to spin–orbit coupling could not be solved.", "The remaining notes are on the crystal's structure and ground state.", "The crystal lies 17 meV per atom above another structure of this formula, one built by analogy with a form of HfPtGa, in space group P-62c.", "DFT often gives a metal weak moments that the real one lacks, so this one's may not be real.", "In its magnetic order, a distortion shifts atoms by up to 0.02 Å, which is averaged out in the structure that is given."]}, "run_times": {"this_calculation": ["r²SCAN single point with force-theorem magnetic anisotropy, stopped by an error (12 atoms, 324 k-points, spin-polarised): 90 s on 16 vCPUs (Intel Xeon)."]}}